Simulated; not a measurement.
{"formula": "Mg2(SeO3)F2", "space_group": "Pnma", "property": "point defect", "of": {"defect": "O on F's site"}, "method": {"name": "r²SCAN supercell at one k-point, searched from several starting structures in PBEsol, relaxed in VASP, given its energies by single points in our DFT code, corrected for its size, and set against HSE06's band edges", "program": "VASP 6.6.1 for the supercells' structures, with our DFT code for their energies, our DFT code for the band edges and the permittivity, and pydefect 0.10.1 for the correction", "known_error": "This sort of defect wasn't checked systematically, but donors' levels deeper than 0.1 eV were 0.4 eV from measured ones on average, and anion vacancies' 0.6 eV; formation energies were 0.5 eV off for Schottky and Frenkel pairs, nearly all in halides, and a like calculation of neutral oxygen vacancies was 0.8 eV off. All those tests but the oxygen vacancies' had VASP's energies for the supercells, and not our DFT code's. The cells weren't relaxed again in our DFT code, which would usually change the energies only slightly. A capture's relaxation and emission peak are more sensitive to that."}, "notes": ["Charges from +1 to −1 were calculated, in a supercell of 128 atoms whose images lie 12.4 Å apart. There, at one mean-value k-point, away from Γ, VASP relaxed ten defect structures with PBEsol, and then, with r²SCAN, the best at each charge that the defect held. A relaxation stops, often at its first step in the second functional, once it is predicted to gain under 4 meV more in the first or 8 meV in the second, and that gain is counted. One that runs out of steps may have up to 50 meV left. The size correction (after Kumagai and Oba) uses a static permittivity of 5.6 to 7.3 by axis.", "The remaining notes are on the crystal's structure and ground state.", "The gap in r²SCAN is typically 20 to 30% too narrow, by our tests."], "caution": "Some of these results are doubtful; see the notes after them.", "values": {"host_band_gap_eV": 6.81, "stable_charges": [1, 0, -1], "transition_levels": [{"charges": "+1/0", "above_valence_band_eV": 1.8, "below_conduction_band_eV": 5.01}, {"charges": "0/-1", "above_valence_band_eV": 2.56, "below_conduction_band_eV": 4.25}], "formation_energy_with_fermi_level_at_valence_band_top_eV": {"+1": -0.19, "0": 1.6, "-1": 4.17}, "formation_energy_with_fermi_level_in_mid_gap_eV": 0.76, "growth_for_these_energies": {"favours_the_defect": "most", "chemical_potentials_from_elements_at_0_K_eV": {"O": -1.1, "F": -3.43}, "in_equilibrium_with": ["O₂ gas at 1000 K and 1 bar", "solid MgSeO₃ (structure by analogy)", "solid MgO from the Materials Project"]}, "opposite_growth": {"chemical_potentials_from_elements_at_0_K_eV": {"O": -1.1, "F": -2.82}, "in_equilibrium_with": ["O₂ gas at 1000 K and 1 bar", "elemental Se", "solid MgF₂ from the Materials Project"], "adds_to_formation_energy_eV": 0.61}, "unpaired_electrons": {"+1": 0, "0": 1, "-1": 0}, "capture_of_a_carrier": {"charge_before": 0, "captures": "electron", "zero_phonon_line_eV": 4.25, "relaxation_energy_eV": 1.25, "mean_phonon_energy_meV": 60, "huang_rhys_factor": 20.8, "classical_barrier_to_nonradiative_capture_eV": 1.79, "emission_peak_if_radiative_eV": 2.99, "emission_width_at_300_K_eV": 0.71}}, "structure": {"cell": {"a": 7.156, "b": 10.107, "c": 5.193}, "sites": [["Mg", "8d", 0.0938, 0.0629, 0.2469], ["Se", "4c", 0.3193, 0.25, 0.8477], ["O", "4c", 0.163, 0.25, 0.1027], ["O", "8d", 0.0407, 0.621, 0.4273], ["F", "8d", 0.159, 0.5417, 0.9251]], "relaxed_in": "r²SCAN", "starting_structure": "a guess, made by putting other elements into another crystal's structure, and relaxing or resizing it with learned potentials"}, "ground_state": {"method": "r²SCAN", "program": "our DFT code", "energy_above_hull_meV_per_atom": 0, "magnetic_order": "none"}, "notes_on_the_results": {"notes": ["Aligned by the mean electrostatic potential, HSE06's valence-band top lies 0.65 eV below r²SCAN's, and its conduction-band bottom 0.42 eV above r²SCAN's, whose gap is 5.74 eV with the supercell's settings. Unless it is said below, a deep level stays put while those edges move, so its depth changes by that edge's shift.", "The formation energies and levels are from single points in our DFT code with r²SCAN, at the same k-point, on the structures that VASP relaxed: the perfect cell's and the defect's at charges of +1, 0 and −1. The elements' energies are our DFT code's too, as the chemical potentials are. The structures, the spins, the orbitals that decide which states count and the relaxation that follows a capture are VASP's. So are r²SCAN's own gap and band edges above, and the energy by which the perfect crystal traps a carrier, which therefore compares only roughly with the energies here.", "At a charge of −1, it has 3 Mg at 1.90 to 1.92 Å, where F had 3 Mg at 2.02 Å. At a charge of 0, with one unpaired electron and 86% of the atoms' spin on one O, it has 3 Mg at 2.03 to 2.06 Å, where F had 3 Mg at 2.02 Å. At a charge of +1, it has 1 Se at 1.62 Å, where F had 3 Mg at 2.02 Å (of which 3 Mg are now 2.59 to 3.13 Å away), and lies 1.7 Å off the site.", "At a charge of 0 the defect can capture an electron from the conduction-band bottom, which frees 4.25 eV. The atoms then move, by 2.0 amu^½ Å in mass-weighted distance, and give 1.25 eV to phonons, so the emission peaks at 2.99 eV. Of that relaxation, 0.39 eV is the correction for the cell's size, mostly for the ions' polarisation beyond it. The motion and its forces are only those within the cell. By the forces that set off that motion, the phonons' mean energy is 60 meV, and so the Huang–Rhys factor is 21. That makes the band 0.65 eV wide at half its height in the cold, and 0.71 eV at 300 K. The two states' parabolas cross 1.8 eV up, which is the classical barrier to capture without light. Any error in HSE06's gap passes into these energies. Stiff modes rule the phonons' mean energy, so the Huang–Rhys factor is a lower bound. The electron is taken from its band's edge, though by this method it first traps itself in this crystal, by 1.47 eV, which would lower the zero-phonon line by as much. In our tests in GaN, this method's emission peaks were 0.15 to 0.9 eV too low.", "F₂ and O₂ are taken as no richer than at 1000 K and 1 bar, and all else is at 0 K. With the Fermi level less than 0.19 eV above the valence-band top, or less than 2.64 eV below the conduction-band bottom, its energy is below zero, so it would form until it had pushed the Fermi level back.", "Only the nearest neighbours are listed, so longer bonds may be left out. HSE06 often makes so wide a gap too narrow, by a few tenths of an eV or, in the widest, by over 2 eV, so levels may lie further from one edge or both than is given, and one just inside the true gap may be missed. The edges' error also passes into the formation energies of charged states, and of those with a shallow or localised carrier."]}, "run_times": {"this_property": ["Our DFT code, r²SCAN single point (32 atoms, 36 k-points): 8 s on 4 vCPUs (AMD EPYC).", "Our DFT code, HSE06 single point with band energies (32 atoms, 18 k-points, bands at 4 k-points): 2.4 min on 16 vCPUs (Intel Xeon).", "Our DFT code, r²SCAN single point with band energies (32 atoms, 64 k-points, bands at 4 k-points): 14 s on 16 vCPUs (Intel Xeon).", "Our DFT code, r²SCAN DFPT Γ-point phonons, permittivity and Born charges with their ground state (32 atoms, 36 k-points, further k-points of its own for the field's response): 78 s on 16 vCPUs (AMD EPYC).", "pydefect, finite-size charge corrections, 11 runs: 2 to 4 s each on 4 vCPUs (AMD EPYC), summing to 33 s.", "Our DFT code, r²SCAN single point, 4 runs (128 atoms, 1 k-point): from 2.5 min to 7.5 min (spin-polarised) on 4 vCPUs (Intel Xeon), summing to 16 min.", "Its runs, timed or not, include those on the perfect crystal, and any on an element, but not those behind its hull of competing phases."]}}